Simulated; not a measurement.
{"formula": "Fe3Rh4Pt", "space_group": "Pmma", "property": "magnetic ground state among collinear orders", "method": {"name": "r²SCAN", "program": "dft", "known_error": "On metals of V to Ni other than oxides and halides in our tests, it told rightly whether a magnet has a net moment or is an antiferromagnet in 82 of 96, made strong magnets' net moments 14% too large on average, and gave moments to 13 of 22 that have no magnetic order. Its competing phases and elements may have used any of our builds. Put on one zero, their energies agreed within 0.13 meV per atom in nine of ten, but about one magnetic run in fifty ended in another state."}, "notes": ["The moments are spins alone, and a site's is that within a sphere whose radius is about 0.4 of its atom's shortest bond.", "A label such as Fe1 counts that element's sites, in the structure's order.", "The values with spin–orbit coupling rest on a further run, with no atom moved and the spins started along c. All the others leave it out.", "r²SCAN puts the magnetic metals Cr, Fe and Co too low in energy beside many of their compounds, so one that has been made can seem unstable, most of all where that element is among its competing phases.", "Plain r²SCAN's moments in the antiferromagnetic metals that we tested were about right where the measured ones are large, but 1 to 2 μB too high where those are about 2 μB or less. Plain r²SCAN also gives moments, small or large, to many metals that have no magnetic order."], "caution": "Some of these results are doubtful; see the notes after them.", "values": {"magnetic_order": "antiferromagnetic", "kind_of_order_is_decided_in_this_method": true, "net_moment_μB_per_formula_unit": 0.0, "site_moments_μB": {"Fe1": [3.23, -3.23], "Fe2": [3.36, -3.36], "Fe3": [3.43, -3.43], "Rh2": [0.1, -0.1], "Pt": [0.11, -0.11]}, "with_spin_orbit": {"sizes_of_spin_moments_μB": {"Fe": {"from": 3.22, "to": 3.42}}}, "without_it_on_the_same_k_points": {"sizes_of_spin_moments_μB": {"Fe": {"from": 3.23, "to": 3.43}}}, "list_of_orders": [{"order": "the ground state's order (spins opposed in all of the Fe1–Fe2 pairs at 2.79 Å, none of the Fe2–Fe3 pairs at 2.79 Å and all of the Fe3–Fe3 pairs at 4.52 Å)", "energy_meV_per_magnetic_atom": -14.9}, {"order": "spins opposed in none of the Fe1–Fe2 pairs at 2.79 Å, all of the Fe2–Fe3 pairs at 2.79 Å and none of the Fe3–Fe3 pairs at 4.52 Å", "energy_meV_per_magnetic_atom": -7.1}, {"order": "spins opposed in half of the Fe1–Fe2 pairs at 2.79 Å, all of the Fe2–Fe3 pairs at 2.79 Å and none of the Fe3–Fe3 pairs at 4.52 Å", "energy_meV_per_magnetic_atom": -4.4}, {"order": "parallel spins", "energy_meV_per_magnetic_atom": 0}]}, "structure": {"cell": {"a": 8.705, "b": 5.524, "c": 4.508}, "sites": [["Fe", "2a", 0, 0, 0], ["Fe", "2e", 0.25, 0, 0.3731], ["Fe", "2f", 0.25, 0.5, 0.3623], ["Rh", "4h", 0, 0.2443, 0.5], ["Rh", "4k", 0.25, 0.247, 0.8668], ["Pt", "2b", 0, 0.5, 0]], "relaxed_in": "r²SCAN", "starting_structure": "a calculated one from the Alexandria database"}, "ground_state": {"method": "r²SCAN", "program": "dft", "energy_above_hull_meV_per_atom": 88}, "notes_on_the_results": {"notes": ["By their coarse meshes of k-points, the list's energies can be several meV off.", "Spins are opposed in all of the Fe1–Fe2 pairs at 2.75 Å and in none of the Fe2–Fe3 pairs at 2.76 Å. The spins form alternating (001) layers, 1.2 to 1.7 Å apart.", "This is the lowest state found from 36 collinear starts. The list's distances and energies, per Fe, are from rougher runs with fewer k-points, on the structure relaxed from parallel spins. With the two compared states relaxed and with the full k-points, this state lies 24 meV per Fe below parallel spins. The list leaves out further states, from +6.1 up."]}}